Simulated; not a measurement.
{"fragment": "HCl", "formula": "HCl", "covered_by": "CO*, 6 in the cell, or 5.8 a nm²", "face": "Ir(111)", "about": "Part of a network of reactions for the thermal atomic layer deposition of Ir on itself. The slab was cut from the crystal at rev-vdW-DF2's lattice (a = 3.859 Å), and is 11.1 Å thick, with its lowest 67% of atoms held. In rev-vdW-DF2's tests of this slab with Cl, CO and an adatom, a finer k-mesh than the energies' moved an energy of adsorption by up to 0.02 eV (1.0%), a wider cell (where the site was the same) by 0.05 eV (2.3%), and more held layers by 0.06 eV (2.9%), where the percentages are of those energies' mean size.", "method": "Plane-wave PAW DFT in our DFT code. rev-vdW-DF2 made the structures and vibrations, from starts that learned potentials proposed, and r²SCAN+rVV10, optB88-vdW and RPBE are single points on those structures. optB88-vdW is close kin to rev-vdW-DF2, so their agreement shows little. RPBE has no dispersion, so it binds large fragments too weakly, to the slab and to each other. A star marks what is adsorbed. Energies are electronic, with no zero-point energy unless they say so. PET-MAD ran with D3 dispersion. The slab is Ir96, with its lowest 64 atoms held, in a cell of 1.03 nm² by 27.5 Å, with a dipole correction. Its k-mesh is 2×2 shifted for structures and 3×3 shifted for energies, which are extrapolated from a Gaussian smearing of 0.2 eV. Each energy had a search for lower electronic states. rev-vdW-DF2's also tested for a magnet, and the other methods have spin only where it found one. In a bond or a structure the slab's atoms are marked (s) and the layer's (l), and z is from the slab's highest atom under the layer alone. Atoms count as bonded within 1.22 times the sum of their covalent radii plus 0.1 Å, and hollows of different stacking aren't told apart. Wavenumbers are with the slab held still, so by the reduced mass the stretch of a bond to one of its atoms is too low, by up to about half where that atom is much the lighter. The layer is held still too, so the stretch of a heavy atom's bond to one of its light atoms can be several times too low. The layer's copies are spectators, and whatever the equation names is added to them. Every structure has that same count, which stay whole on the slab but are arranged anew, and its energy is taken against the layer alone, as its own search arranged it, which needn't be the lowest way. What is added can squeeze the spectators into the rest of a small cell, which can cost more than on a wide face at this coverage. Only a metal atom that is added, bare or in a complex, may bond to spectators, and not if one of its ligands is their like. Any other bond to one counts as another species, and so as another step. Whether such a layer would form, or last at a process's temperature, isn't tested here.", "the_layer_alone_in_rev-vdW-DF2": {"copies_by_their_bonds": {"C to 1 Ir": 6}}, "known_errors": ["Against 9 binding energies of H, O and small molecules on Ru, Rh and Ir, derived from measurements, the mean absolute error was 0.33 eV (29% of the mean size) in rev-vdW-DF2, 0.49 (43%) in r²SCAN+rVV10, 0.33 (29%) in optB88-vdW and 0.29 (25%) in RPBE. In rev-vdW-DF2, all of them were too strong. RPBE's error is mostly that of NH₃ and two alkanes, which it binds too weakly or not at all. In rev-vdW-DF2, 7 differences between them of over 0.2 eV (0.61 on average) were 25% off, and 100% had the right sign. So rev-vdW-DF2 missed our pass mark (0.2 eV and 25%, with differences under 50% off and 85% right in sign). Trends between faces are barely tested. No measured case had a halogen, a precursor or a large ligand, or was on Mo or a compound.", "That check is of clean faces. Among spectators only two values were checked, water's binding among O on Ru and CO's barrier to burning among O on Rh (with 0.44 of a layer, against the measured 0.5), and the mean absolute error was 0.18 eV (20% of the mean size) in rev-vdW-DF2, 0.33 (37%) in r²SCAN+rVV10, 0.18 (21%) in optB88-vdW and 0.27 (30%) in RPBE. These are too few for a pass.", "A lower arrangement may exist. A fragment that is no step's reactant has seldom had such a start.", "Of 161 random states and tops on covered faces, a search twice as long from another seed found one lower by over 0.1 eV for 29 (18%), by 1.12 eV at most, and only a higher one for 25. It found one for 1 of the 2 that had none.", "In 14 random cases with no spin in the narrower cells, VASP's r²SCAN+rVV10 gave the saddles' heights over their two ends within 0.008 eV of this program's on average (1.0% of their mean size), and 0.04 eV at worst."], "search": "The learned potential PET-MAD relaxed 56 starts, and then 32 changes to the lowest. Some were set aside, as it broke up (9 starts); it bonded to a spectator (2 starts). Another learned potential relaxed the lowest again. DFT relaxed 5 of the proposed structures.", "reaction": "HCl(g) → HCl*", "its_energy_eV": {"covered": {"rev-vdW-DF2": -0.26, "r²SCAN+rVV10": -0.35, "optB88-vdW": -0.32, "RPBE": 0.2, "range": "0.55 eV, 195% of their mean size (0.09 eV without RPBE)", "signs": "differ, but only by RPBE's"}, "clean": {"rev-vdW-DF2": -0.27, "r²SCAN+rVV10": -0.39, "optB88-vdW": -0.28, "RPBE": 0.22}}, "rise_from_the_clean_face_eV": {"rev-vdW-DF2": 0.01, "r²SCAN+rVV10": 0.04, "optB88-vdW": -0.05, "RPBE": -0.02, "range": "0.09 eV, of values near zero (0.09 eV without RPBE)", "signs": "differ"}, "in_rev-vdW-DF2": {"bonded": "no bond to the slab", "bonded_on_the_clean_face": "Cl to 1 Ir", "bonds_to_the_slab_Å": "none, and the nearest contact is 3.25 Å", "own_bonds_Å": {"Cl1–H2": 1.3}, "bader_charge_e": 0.03, "bader_charges_e": {"Cl1": -0.27, "H2": 0.3}, "work_function_eV": {"the_layer_alone": 6.11, "with_it": 5.84}, "wavenumbers_cm-1": "36 47 59 110 205 2784", "to_the_nearest_spectators_Å": ["H2–O(l) 2.60", "Cl1–C(l) 3.69", "Cl1–O(l) 3.97"], "structure_Å": "Cl1 0.00 0.00 2.94; H2 1.02 0.19 3.72; O(l) 3.52 0.11 2.98; C(l) 1.92 2.95 1.83; O(l) -3.44 -1.97 3.00"}, "notes": ["HCl* is bound differently on the clean face (Cl to 1 Ir), so the two faces' values are of unlike states."], "run_times": ["a search for a fragment's layers with the learned potential PET-MAD (136 atoms): 3,047 s on 16 vCPUs (AMD EPYC).", "anneals by molecular dynamics, and relaxations with a learned potential, and not DFT (108 atoms): 97 s on one shared H100.", "relaxations with a learned potential, and not DFT, 2 runs (108 to 110 atoms): 1 to 2 s each on one shared H100.", "rev-vdW-DF2 relaxation of a slab in our DFT code, 10 runs (108 to 110 atoms): 97 to 992 s each on 16 vCPUs (AMD EPYC, Intel Xeon).", "rev-vdW-DF2 single point on a slab in our DFT code, with a search for lower electronic states, 3 runs (108 to 110 atoms): 54 to 1,302 s each on 16 vCPUs (AMD EPYC, Intel Xeon).", "a search for a fragment's poses with the learned potential PET-MAD (98 atoms): 288 s on 16 vCPUs (AMD EPYC).", "a search for a fragment's poses among spectators with the learned potential PET-MAD (110 atoms): 361 s on 16 vCPUs (AMD EPYC).", "r²SCAN+rVV10 single point on a slab in our DFT code, with a search for lower electronic states, 2 runs (108 to 110 atoms): 230 to 361 s each on 16 vCPUs (AMD EPYC, Intel Xeon).", "optB88-vdW single point on a slab in our DFT code, with a search for lower electronic states, 2 runs (108 to 110 atoms): 79 to 295 s each on 16 vCPUs (AMD EPYC, Intel Xeon).", "RPBE single point on a slab in our DFT code, with a search for lower electronic states, 2 runs (108 to 110 atoms): 45 to 96 s each on 16 vCPUs (AMD EPYC, Intel Xeon).", "rev-vdW-DF2 force constants of an adsorbate by finite differences in our DFT code (110 atoms): 426 s on 16 vCPUs (Intel Xeon)."]}